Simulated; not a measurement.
{"material": "amorphous B₀.₅Ga₀.₅O₁.₀₉N₀.₂₇ on 4H-SiC", "family": "amorphous insulators on GaN and silicon carbide", "design": {"channel": "4H-SiC", "host": "Ga", "guest": "B", "share": 0.5, "nitrogen": 0.2}, "what": "one cell of amorphous B₀.₅Ga₀.₅O₁.₀₉N₀.₂₇", "formula": "Ga28B28N16O60", "method": "Quenched from the melt with the learned potential PET-MAD, which also gave the vibrations, and relaxed with its cell in r²SCAN (our DFT code). The gap with vibrations is from one snapshot, so its difference from the gap at rest is noisy. A gap is at Γ. It passes over one filled level for every 20 anions, and up to as many empty ones that are spread over fewer than ten atoms. The optical permittivity is from r²SCAN in VASP.", "check_against_measurements": {"summary": "Barriers for holes were compared with 18 photoemission values from three groups, mostly of simple oxides on GaN. A change of insulator within one group's values was 0.63 eV off, against 1.03 eV for predicting no change, but among the metal oxides alone it was hardly better than predicting no change. Barriers for electrons failed the same check (1.6 eV off, no better than no change), and oxynitrides, the interface's own dipole and the other properties are unchecked.", "properties": {"barrier for holes": {"bar": "missed, with an error in a change of 0.63 eV, where 0.5 was allowed and predicting no change gives 1.03", "least_change_taken_as_resolved": "0.65 eV"}}, "failed": {"barrier for electrons": "an error in a change of 1.63 eV, against a bar of 0.50 and 1.60 for predicting no change"}}, "known_limit": "Against 12 measured cases on GaN and SiC, ten of this method's conduction edges were within about 0.8 eV, as often high as low. MgO's was about 3 eV too low, and that of an oxide of Al and Ti 1.5 eV too high. So a change in the barrier for electrons between insulators was no better than predicting none.", "caveats": ["By our own rule, a cell is partly crystallised if its cations' strongest Bragg peak is over half a perfect crystal's. Glassy ones have 0.15 to 0.4 of it, and some lie between.", "The hybrid's gaps of these glasses can miss those of real films by about 2 eV either way. Silica's is 9.9 eV against a measured 8.9 (Afanas'ev and Stesmans, 2000), and MgO's barriers on GaN are 2.3 eV for holes and 0.1 for electrons, against a measured 1.2 and 2.8 (Supardan and colleagues, 2019)."], "quench_ps": 15.0, "partly_crystallised": false, "density_g_cm3": 3.29, "optical_permittivity_zz": 2.829, "gap_ev": {"r2scan": 3.179, "hse06": 4.245, "dielectric_dependent_pbe0": 5.948, "dielectric_dependent_pbe0_with_vibrations": 5.742}, "cations": {"B": {"anions_around": 3.071, "median_bond_angstrom": 1.393}, "Ga": {"anions_around": 4.071, "median_bond_angstrom": 1.888}}, "largest_force_left_ev_angstrom": 0.036, "structure_from_learned_potential": {"lattice_angstrom": [[12.063, 0.0, 0.0], [0.0, 12.063, 0.0], [0.0, 0.0, 12.063]], "sites_fractional": [["O", 0.0695, 0.3093, 0.0276], ["O", 0.5297, 0.3775, 0.6128], ["O", 0.9569, 0.7758, 0.2345], ["B", 0.1565, 0.1152, 0.1361], ["B", 0.8974, 0.5511, 0.6747], ["Ga", 0.8213, 0.5977, 0.4715], ["O", 0.6653, 0.3457, 0.0975], ["N", 0.2441, 0.1936, 0.168], ["B", 0.1094, 0.5987, 0.0075], ["O", 0.5706, 0.8751, 0.241], ["B", 0.2545, 0.4582, 0.5555], ["Ga", 0.4293, 0.9241, 0.2283], ["O", 0.8634, 0.0753, 0.7352], ["B", 0.5541, 0.0139, 0.0337], ["Ga", 0.221, 0.3103, 0.0613], ["O", 0.6291, 0.0538, 0.7669], ["Ga", 0.3571, 0.1257, 0.0651], ["Ga", 0.0617, 0.6078, 0.5487], ["O", 0.8785, 0.894, 0.1122], ["B", 0.4546, 0.7896, 0.7105], ["B", 0.8735, 0.8516, 0.2183], ["B", 0.5416, 0.6027, 0.6754], ["O", 0.9425, 0.4529, 0.9628], ["Ga", 0.1833, 0.2552, 0.3103], ["O", 0.1891, 0.5267, 0.4907], ["O", 0.077, 0.0783, 0.5709], ["B", 0.4212, 0.5982, 0.3317], ["O", 0.5355, 0.7154, 0.6942], ["O", 0.1673, 0.6694, 0.9382], ["O", 0.5233, 0.5718, 0.3665], ["O", 0.4952, 0.3253, 0.3933], ["O", 0.6715, 0.8759, 0.434], ["O", 0.1851, 0.0452, 0.0489], ["O", 0.9866, 0.2853, 0.7952], ["N", 0.5046, 0.4344, 0.1646], ["Ga", 0.5191, 0.2352, 0.6682], ["O", 0.7545, 0.8787, 0.6756], ["Ga", 0.8071, 0.997, 0.0139], ["Ga", 0.0684, 0.991, 0.9629], ["Ga", 0.6939, 0.4225, 0.6577], ["O", 0.0728, 0.0365, 0.8149], ["O", 0.1816, 0.6836, 0.3022], ["B", 0.391, 0.3346, 0.4294], ["Ga", 0.6337, 0.8977, 0.7714], ["N", 0.4447, 0.1489, 0.7889], ["O", 0.1011, 0.1773, 0.4065], ["O", 0.7892, 0.8736, 0.2873], ["N", 0.7204, 0.0819, 0.537], ["O", 0.054, 0.1258, 0.1796], ["B", 0.3544, 0.2179, 0.8344], ["O", 0.6656, 0.0124, 0.0624], ["Ga", 0.8842, 0.9228, 0.7446], ["O", 0.8357, 0.4665, 0.727], ["N", 0.9357, 0.0831, 0.9767], ["B", 0.1418, 0.1027, 0.4806], ["Ga", 0.5585, 0.4356, 0.3102], ["O", 0.8238, 0.7164, 0.9775], ["O", 0.7073, 0.1346, 0.3385], ["Ga", 0.2078, 0.5237, 0.3222], ["O", 0.0101, 0.5453, 0.6756], ["O", 0.3257, 0.4571, 0.8284], ["B", 0.989, 0.836, 0.554], ["O", 0.2974, 0.8445, 0.2473], ["N", 0.459, 0.0249, 0.1095], ["B", 0.6768, 0.2629, 0.8557], ["N", 0.334, 0.2404, 0.9525], ["O", 0.3736, 0.6998, 0.3555], ["O", 0.3202, 0.4287, 0.0841], ["B", 0.0412, 0.4187, 0.9941], ["B", 0.2805, 0.3914, 0.7501], ["O", 0.7538, 0.458, 0.5055], ["O", 0.1327, 0.4867, 0.9967], ["B", 0.76, 0.3669, 0.4291], ["Ga", 0.3951, 0.3994, 0.9464], ["O", 0.8434, 0.6324, 0.617], ["Ga", 0.9622, 0.1465, 0.8278], ["N", 0.8319, 0.2577, 0.1201], ["Ga", 0.9485, 0.7527, 0.0568], ["O", 0.0081, 0.871, 0.6689], ["Ga", 0.7341, 0.1358, 0.6796], ["O", 0.9052, 0.8851, 0.4971], ["B", 0.2773, 0.8516, 0.7656], ["B", 0.5693, 0.4013, 0.072], ["B", 0.5512, 0.1029, 0.8522], ["N", 0.1215, 0.3986, 0.2869], ["O", 0.6299, 0.5481, 0.71], ["O", 0.523, 0.0121, 0.9227], ["O", 0.4544, 0.5591, 0.614], ["Ga", 0.7697, 0.9383, 0.5344], ["O", 0.5394, 0.4189, 0.9643], ["N", 0.7633, 0.3094, 0.9199], ["O", 0.7186, 0.2711, 0.4861], ["B", 0.3911, 0.4621, 0.1729], ["Ga", 0.7715, 0.2643, 0.2581], ["O", 0.2963, 0.2767, 0.7531], ["B", 0.7558, 0.3046, 0.0403], ["Ga", 0.8813, 0.3792, 0.8461], ["O", 0.7022, 0.3881, 0.3226], ["N", 0.0622, 0.758, 0.5039], ["O", 0.4517, 0.1272, 0.5728], ["Ga", 0.3747, 0.1108, 0.4378], ["O", 0.2, 0.8426, 0.8496], ["Ga", 0.0314, 0.715, 0.3553], ["N", 0.6729, 0.2733, 0.7297], ["O", 0.4657, 0.0291, 0.3518], ["N", 0.3507, 0.5206, 0.2673], ["O", 0.6668, 0.7985, 0.8803], ["O", 0.063, 0.8354, 0.9803], ["O", 0.8714, 0.3305, 0.3776], ["N", 0.3585, 0.4147, 0.5123], ["O", 0.3179, 0.252, 0.3946], ["B", 0.7723, 0.7936, 0.9158], ["B", 0.451, 0.4527, 0.5788], ["B", 0.2846, 0.7468, 0.3008], ["O", 0.6039, 0.1933, 0.9076], ["Ga", 0.963, 0.1966, 0.0812], ["N", 0.9683, 0.5699, 0.41], ["O", 0.3523, 0.767, 0.7507], ["O", 0.8392, 0.8929, 0.8908], ["O", 0.0341, 0.632, 0.0816], ["O", 0.494, 0.8988, 0.7013], ["N", 0.2731, 0.9483, 0.6993], ["O", 0.2429, 0.0492, 0.4692], ["O", 0.7556, 0.6995, 0.383], ["B", 0.7162, 0.1624, 0.4537], ["B", 0.1466, 0.7777, 0.9228], ["O", 0.2255, 0.4395, 0.6625], ["Ga", 0.9872, 0.426, 0.3534], ["B", 0.7369, 0.8062, 0.3665], ["Ga", 0.4003, 0.0294, 0.6848], ["Ga", 0.6161, 0.9878, 0.3288], ["Ga", 0.1287, 0.9911, 0.6773]]}, "structure_after_r2scan": {"lattice_angstrom": [[12.135, -0.132, 0.301], [-0.132, 11.765, 0.33], [0.301, 0.33, 12.174]], "sites_fractional": [["O", 0.0697, 0.2933, 0.0037], ["O", 0.5363, 0.3769, 0.599], ["O", 0.956, 0.7825, 0.2365], ["B", 0.1471, 0.1144, 0.1325], ["B", 0.8988, 0.5535, 0.6671], ["Ga", 0.8299, 0.6026, 0.4659], ["O", 0.6637, 0.3409, 0.0916], ["N", 0.2346, 0.1953, 0.1633], ["B", 0.0997, 0.588, 0.0332], ["O", 0.5753, 0.8866, 0.2485], ["B", 0.2643, 0.4675, 0.5523], ["Ga", 0.4363, 0.9388, 0.2365], ["O", 0.8613, 0.0661, 0.737], ["B", 0.5531, 0.0176, 0.0342], ["Ga", 0.2162, 0.3227, 0.0576], ["O", 0.6277, 0.0519, 0.7702], ["Ga", 0.3534, 0.1328, 0.0654], ["Ga", 0.069, 0.6088, 0.5407], ["O", 0.8651, 0.8877, 0.1122], ["B", 0.449, 0.7806, 0.7329], ["B", 0.8721, 0.8583, 0.2216], ["B", 0.542, 0.5982, 0.6769], ["O", 0.9597, 0.4528, 0.9317], ["Ga", 0.1861, 0.2549, 0.3074], ["O", 0.1944, 0.527, 0.4845], ["O", 0.0749, 0.0709, 0.5735], ["B", 0.4239, 0.6038, 0.3195], ["O", 0.527, 0.7045, 0.7159], ["O", 0.1663, 0.6643, 0.9696], ["O", 0.5256, 0.5792, 0.3498], ["O", 0.4936, 0.3266, 0.3841], ["O", 0.6692, 0.8749, 0.4422], ["O", 0.1791, 0.0481, 0.0455], ["O", 0.9832, 0.2806, 0.7703], ["N", 0.5102, 0.4418, 0.1558], ["Ga", 0.5222, 0.2326, 0.6642], ["O", 0.7436, 0.8687, 0.688], ["Ga", 0.803, 0.9908, 0.0079], ["Ga", 0.068, 0.9888, 0.9622], ["Ga", 0.6968, 0.4223, 0.6492], ["O", 0.0747, 0.0302, 0.8122], ["O", 0.185, 0.6914, 0.2974], ["B", 0.391, 0.3413, 0.4243], ["Ga", 0.626, 0.8928, 0.7918], ["N", 0.4427, 0.1449, 0.7901], ["O", 0.1007, 0.1631, 0.3991], ["O", 0.7964, 0.8895, 0.2976], ["N", 0.725, 0.0803, 0.5417], ["O", 0.043, 0.1191, 0.1754], ["B", 0.3595, 0.225, 0.8332], ["O", 0.6636, 0.0149, 0.0563], ["Ga", 0.8765, 0.9094, 0.7446], ["O", 0.8335, 0.4651, 0.7186], ["N", 0.9341, 0.0778, 0.9704], ["B", 0.1413, 0.0952, 0.4805], ["Ga", 0.5632, 0.442, 0.2975], ["O", 0.8117, 0.7025, 0.997], ["O", 0.7091, 0.1362, 0.342], ["Ga", 0.2123, 0.5274, 0.3172], ["O", 0.0105, 0.5467, 0.6701], ["O", 0.3313, 0.473, 0.8296], ["B", 0.9859, 0.8331, 0.5558], ["O", 0.3004, 0.8626, 0.2529], ["N", 0.4611, 0.0406, 0.1114], ["B", 0.675, 0.2608, 0.8523], ["N", 0.3352, 0.2487, 0.9485], ["O", 0.3741, 0.7037, 0.348], ["O", 0.3285, 0.4345, 0.0801], ["B", 0.0423, 0.4071, 0.9813], ["B", 0.2943, 0.4102, 0.7494], ["O", 0.7575, 0.4605, 0.4971], ["O", 0.1263, 0.4732, 0.0226], ["B", 0.7593, 0.3708, 0.4214], ["Ga", 0.4027, 0.408, 0.9423], ["O", 0.8488, 0.6376, 0.6077], ["Ga", 0.9638, 0.1388, 0.8181], ["N", 0.8322, 0.2605, 0.1119], ["Ga", 0.9342, 0.7416, 0.0704], ["O", 0.0032, 0.8598, 0.6707], ["Ga", 0.7385, 0.1347, 0.68], ["O", 0.898, 0.8789, 0.5072], ["B", 0.2732, 0.8447, 0.7817], ["B", 0.5729, 0.403, 0.0641], ["B", 0.5466, 0.099, 0.8527], ["N", 0.1256, 0.4013, 0.2846], ["O", 0.6306, 0.5433, 0.7063], ["O", 0.5212, 0.0013, 0.9267], ["O", 0.4639, 0.5616, 0.6061], ["Ga", 0.7624, 0.9305, 0.5445], ["O", 0.5467, 0.4214, 0.957], ["N", 0.7635, 0.302, 0.9135], ["O", 0.7137, 0.2727, 0.4819], ["B", 0.3972, 0.4685, 0.1654], ["Ga", 0.7731, 0.2733, 0.2514], ["O", 0.3154, 0.2933, 0.7493], ["B", 0.7542, 0.3004, 0.0332], ["Ga", 0.885, 0.3732, 0.8324], ["O", 0.7053, 0.3971, 0.3153], ["N", 0.0639, 0.7659, 0.498], ["O", 0.4507, 0.1265, 0.5748], ["Ga", 0.376, 0.1162, 0.4429], ["O", 0.1984, 0.8438, 0.8713], ["Ga", 0.0375, 0.726, 0.3526], ["N", 0.6736, 0.2724, 0.7263], ["O", 0.4692, 0.0378, 0.3573], ["N", 0.3549, 0.5272, 0.2574], ["O", 0.6587, 0.7869, 0.9003], ["O", 0.0548, 0.829, 0.9971], ["O", 0.8701, 0.3346, 0.3672], ["N", 0.3655, 0.421, 0.5076], ["O", 0.3132, 0.2593, 0.3958], ["B", 0.7636, 0.7806, 0.931], ["B", 0.4593, 0.4549, 0.5689], ["B", 0.2873, 0.7565, 0.2991], ["O", 0.5946, 0.1925, 0.9056], ["Ga", 0.9571, 0.1878, 0.0735], ["N", 0.9767, 0.5738, 0.4069], ["O", 0.3454, 0.7571, 0.7753], ["O", 0.8342, 0.88, 0.8947], ["O", 0.0129, 0.6128, 0.0975], ["O", 0.49, 0.893, 0.722], ["N", 0.2706, 0.9371, 0.7027], ["O", 0.2446, 0.0469, 0.4756], ["O", 0.756, 0.7024, 0.3822], ["B", 0.7176, 0.1618, 0.4551], ["B", 0.1427, 0.774, 0.9469], ["O", 0.2409, 0.4611, 0.663], ["Ga", 0.9907, 0.4301, 0.3485], ["B", 0.7389, 0.8128, 0.3732], ["Ga", 0.3978, 0.0246, 0.6923], ["Ga", 0.6187, 0.9945, 0.3372], ["Ga", 0.1285, 0.9788, 0.6773]]}, "run_times": ["r²SCAN and HSE06 on the channel's crystal in our DFT code (8 atoms): 8 s on 16 vCPUs (Intel Xeon).", "melt, quench and vibrations of the glass with PET-MAD, 6 runs (132 atoms): 2,709 to 4,520 s each on 4 vCPUs (AMD EPYC).", "r²SCAN relaxation of the glass in our DFT code, 6 runs (132 atoms): 322 to 1,411 s each on 16 vCPUs (Intel Xeon).", "levels of the glass in our DFT code, once with HSE06 and twice with dielectric-dependent PBE0, 6 runs (132 atoms): 458 to 920 s each on 16 vCPUs (Intel Xeon).", "melt and quench of the insulator on the channel with PET-MAD, 10 runs (302 atoms): 1,261 to 3,010 s each on 16 vCPUs (AMD EPYC, Intel Xeon).", "r²SCAN relaxation of the stack in our DFT code, 10 runs (398 atoms): 265 to 809 s each on 16 vCPUs (Intel Xeon)."]}